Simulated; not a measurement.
{"formula": "C18H13BrN2O", "space_group": "P-1", "property": "electric field gradients and quadrupole couplings", "method": {"name": "r²SCAN+rVV10", "program": "dft", "known_error": "In our tests on 74 crystals, 83 quadrupole couplings of various elements lay typically 10% from the measured ones, and within 25% four times in five, though small ones can be far off."}, "notes": ["The gradients are for atoms at rest. Vzz is the tensor's principal value of largest size. A coupling is the size of eQVzz/h, for the isotope's tabulated quadrupole moment Q (Stone, IAEA, INDC(NDS)-0833, 2021). A site's number counts its element's sites in the structure's order.", "Our tests had no ²H, and no ¹⁴N in a molecule. Where water or a CH₃, NH₃ or NH₄ group turns, a measured coupling is an average, and can be far smaller.", "The remaining notes are on the crystal's structure and ground state.", "In a crystal of molecules, the gap in r²SCAN+rVV10 was typically 35 to 45% narrower than by G₀W₀ in our tests."], "caution": "Some of these results are doubtful; see the notes after them.", "values": {"sites": {"C1": {"Vzz_1e21_V_per_m2": 2.62, "asymmetry": 0.23}, "C2": {"Vzz_1e21_V_per_m2": 3.07, "asymmetry": 0.12}, "C3": {"Vzz_1e21_V_per_m2": 2.61, "asymmetry": 0.21}, "C4": {"Vzz_1e21_V_per_m2": 2.35, "asymmetry": 0.61}, "C5": {"Vzz_1e21_V_per_m2": 3.06, "asymmetry": 0.11}, "C6": {"Vzz_1e21_V_per_m2": 3.08, "asymmetry": 0.02}, "C7": {"Vzz_1e21_V_per_m2": -3.79, "asymmetry": 0.11}, "C8": {"Vzz_1e21_V_per_m2": 2.84, "asymmetry": 0.02}, "C9": {"Vzz_1e21_V_per_m2": 2.49, "asymmetry": 0.2}, "C10": {"Vzz_1e21_V_per_m2": 0.93, "asymmetry": 0.96}, "C11": {"Vzz_1e21_V_per_m2": 4.11, "asymmetry": 0.42}, "C12": {"Vzz_1e21_V_per_m2": 2.6, "asymmetry": 0.22}, "C13": {"Vzz_1e21_V_per_m2": 2.79, "asymmetry": 0.08}, "C14": {"Vzz_1e21_V_per_m2": -2.58, "asymmetry": 0.3}, "C15": {"Vzz_1e21_V_per_m2": -1.68, "asymmetry": 0.94}, "C16": {"Vzz_1e21_V_per_m2": -1.29, "asymmetry": 0.89}, "C17": {"Vzz_1e21_V_per_m2": 2.64, "asymmetry": 0.5}, "C18": {"Vzz_1e21_V_per_m2": -3.44, "asymmetry": 0.73}, "H1": {"Vzz_1e21_V_per_m2": 2.96, "asymmetry": 0.06, "isotope": "2H", "quadrupole_coupling_size_MHz": 0.205, "highest_NQR_line_MHz": 0.157}, "H2": {"Vzz_1e21_V_per_m2": 2.89, "asymmetry": 0.06, "isotope": "2H", "quadrupole_coupling_size_MHz": 0.2, "highest_NQR_line_MHz": 0.153}, "H3": {"Vzz_1e21_V_per_m2": 2.82, "asymmetry": 0.07, "isotope": "2H", "quadrupole_coupling_size_MHz": 0.195, "highest_NQR_line_MHz": 0.149}, "H4": {"Vzz_1e21_V_per_m2": 2.87, "asymmetry": 0.06, "isotope": "2H", "quadrupole_coupling_size_MHz": 0.198, "highest_NQR_line_MHz": 0.152}, "H5": {"Vzz_1e21_V_per_m2": 2.71, "asymmetry": 0.04, "isotope": "2H", "quadrupole_coupling_size_MHz": 0.187, "highest_NQR_line_MHz": 0.142}, "H6": {"Vzz_1e21_V_per_m2": 3.17, "asymmetry": 0.2, "isotope": "2H", "quadrupole_coupling_size_MHz": 0.219, "highest_NQR_line_MHz": 0.175}, "H7": {"Vzz_1e21_V_per_m2": 2.83, "asymmetry": 0.07, "isotope": "2H", "quadrupole_coupling_size_MHz": 0.196, "highest_NQR_line_MHz": 0.15}, "H8": {"Vzz_1e21_V_per_m2": 2.9, "asymmetry": 0.05, "isotope": "2H", "quadrupole_coupling_size_MHz": 0.2, "highest_NQR_line_MHz": 0.153}, "H9": {"Vzz_1e21_V_per_m2": 2.89, "asymmetry": 0.07, "isotope": "2H", "quadrupole_coupling_size_MHz": 0.2, "highest_NQR_line_MHz": 0.153}, "H10": {"Vzz_1e21_V_per_m2": 2.85, "asymmetry": 0.07, "isotope": "2H", "quadrupole_coupling_size_MHz": 0.197, "highest_NQR_line_MHz": 0.151}, "H11": {"Vzz_1e21_V_per_m2": 3.49, "asymmetry": 0.18, "isotope": "2H", "quadrupole_coupling_size_MHz": 0.241, "highest_NQR_line_MHz": 0.192}, "H12": {"Vzz_1e21_V_per_m2": 2.88, "asymmetry": 0.06, "isotope": "2H", "quadrupole_coupling_size_MHz": 0.199, "highest_NQR_line_MHz": 0.152}, "H13": {"Vzz_1e21_V_per_m2": 2.65, "asymmetry": 0.03, "isotope": "2H", "quadrupole_coupling_size_MHz": 0.183, "highest_NQR_line_MHz": 0.139}, "O": {"Vzz_1e21_V_per_m2": 14.5, "asymmetry": 0.35, "isotope": "17O", "quadrupole_coupling_size_MHz": 8.95, "highest_NQR_line_MHz": 2.63}, "N1": {"Vzz_1e21_V_per_m2": -6.33, "asymmetry": 0.69, "isotope": "14N", "quadrupole_coupling_size_MHz": 3.13, "highest_NQR_line_MHz": 2.89}, "N2": {"Vzz_1e21_V_per_m2": -8.26, "asymmetry": 0.35, "isotope": "14N", "quadrupole_coupling_size_MHz": 4.08, "highest_NQR_line_MHz": 3.42}, "Br": {"Vzz_1e21_V_per_m2": 73.1, "asymmetry": 0.06, "Vzz_axis": "towards a neighbouring C", "isotope": "79Br", "quadrupole_coupling_size_MHz": 546, "highest_NQR_line_MHz": 273}}}, "structure": {"cell": {"a": 6.058, "b": 7.143, "c": 16.456, "alpha": 85.58, "beta": 87.01, "gamma": 86.18}, "sites": [["C", "2i", 0.0216, 0.0498, 0.174], ["C", "2i", 0.1145, 0.8308, 0.6737], ["C", "2i", 0.0716, 0.2408, 0.2854], ["C", "2i", 0.1397, 0.1845, 0.2078], ["C", "2i", 0.1661, 1.0183, 0.7855], ["C", "2i", 0.2375, 0.9566, 0.7097], ["C", "2i", 0.2747, 0.425, 0.9308], ["C", "2i", 0.2711, 0.7321, 0.3368], ["C", "2i", 0.3016, 0.3972, 0.6246], ["C", "2i", 0.3192, 0.6105, 0.1969], ["C", "2i", 0.3248, 0.2661, 0.1627], ["C", "2i", 0.3477, 0.7634, 0.4124], ["C", "2i", 0.382, 0.4285, 0.6997], ["C", "2i", 0.3983, 0.7503, 0.9306], ["C", "2i", 0.4084, 0.57, 0.9033], ["C", "2i", 0.4085, 0.4388, 0.1568], ["C", "2i", 0.4051, 0.6369, 0.2798], ["C", "2i", 0.4373, 0.2996, 0.5698], ["H", "2i", 0.0751, 0.0021, 0.1149], ["H", "2i", 0.1667, 0.786, 0.6139], ["H", "2i", 0.1045, 0.784, 0.322], ["H", "2i", 0.1351, 0.447, 0.6092], ["H", "2i", 0.1383, 0.6105, 0.2025], ["H", "2i", 0.1273, 0.7786, 0.0076], ["H", "2i", 0.1664, 0.3401, 0.3134], ["H", "2i", 0.258, 0.1192, 0.8135], ["H", "2i", 0.2423, 0.8381, 0.456], ["H", "2i", 0.2766, 0.5058, 0.7425], ["H", "2i", 0.2707, 0.9778, -0.0151], ["H", "2i", 0.3863, 1.0075, 0.6788], ["H", "2i", 0.3554, 0.7341, 0.1557], ["O", "2i", 0.4431, 0.1511, 0.1083], ["N", "2i", 0.1676, 0.2998, 0.9529], ["N", "2i", 0.2722, 0.8354, 0.9878], ["Br", "2i", 0.3218, 0.2438, 0.4699]], "relaxed_in": "r²SCAN+rVV10", "starting_structure": "a measured one from the Crystallography Open Database"}, "ground_state": {"method": "r²SCAN+rVV10", "program": "dft", "energy_above_hull_meV_per_atom": 259, "magnetic_order": "none"}, "notes_on_the_results": {"notes": ["By Löwdin's projections, Br's p orbital along the axis of Vzz holds 1.21 electrons, and the two across it 1.95 each on average. These counts move charge from anions to cations, so they compare only between sites with like neighbours, and to about 0.03 electron. In our tests such counts followed large changes of a gradient, but not always those of about 10%.", "Where the asymmetry is near 1, Vzz's sign and axis say little.", "The remaining notes are on the crystal's structure and ground state.", "Its volume ends 6% smaller than in the measured structure from which it began. The calculation leaves out thermal and zero-point expansion."]}, "run_times": {"this_property": ["r²SCAN+rVV10 single point with electric field gradients (70 atoms, 60 k-points): 37 s on 16 vCPUs (Intel Xeon).", "r²SCAN+rVV10 single point (70 atoms, 60 k-points): 55 s on 16 vCPUs (Intel Xeon).", "Together these used 25 vCPU-minutes."]}}